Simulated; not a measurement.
{"formula": "CaAu4Sb2", "space_group": "Pnma", "property": "core-level shift in X-ray photoemission", "of": {"line": "Au 4f", "reference": "gold, in space group 225"}, "method": {"name": "r²SCAN without spin–orbit coupling, with a core electron lifted to the Fermi level on one atom in a supercell of 112 atoms, and the valence electrons relaxed (ΔSCF). Our own script subtracts the reference crystal's result", "program": "VASP 6.6.1", "known_error": "In our tests on 43 lines of metals it missed the measured shifts by 0.3 eV on average, and Pd's and Pt's in intermetallics were about 0.6 too high."}, "notes": ["The sites of Au are numbered as the structure lists them, and a value without a site is the mean over its atoms.", "A positive shift is a higher binding energy than the reference's. The initial-state part is from the level's depth in the ground state, and the screening part is positive where the hole is screened less well than in the reference. Satellites, vibrations and surfaces are left out.", "The level's depth is from the crystal's own cell, and the screening part from two runs of the supercell with the same settings, with the hole and without. There the hole's atom is a species of its own, and the others may have softer PAW files.", "The reference was calculated at its measured structure."], "values": {"binding_energy_from_the_fermi_level_eV": 84.31, "binding_energy_shift_eV": 0.31, "initial_state_part_eV": 0.23, "screening_part_eV": 0.07, "binding_energy_from_the_fermi_level_by_site_eV": {"Au1": 84.39, "Au2": 84.27, "Au3": 84.29, "Au4": 84.27}, "binding_energy_shift_by_site_eV": {"Au1": 0.39, "Au2": 0.27, "Au3": 0.29, "Au4": 0.27}, "initial_state_part_by_site_eV": {"Au1": 0.31, "Au2": 0.2, "Au3": 0.24, "Au4": 0.18}, "screening_part_by_site_eV": {"Au1": 0.08, "Au2": 0.07, "Au3": 0.04, "Au4": 0.1}, "counted_from": "the Fermi level", "reference_counted_from": "the Fermi level"}, "structure": {"cell": {"a": 17.902, "b": 4.747, "c": 7.385}, "sites": [["Ca", "4c", 0.1425, 0.25, 0.0272], ["Au", "4c", 0.0825, 0.25, 0.4089], ["Au", "4c", 0.3173, 0.25, 0.2671], ["Au", "4c", 0.3291, 0.25, 0.878], ["Au", "4c", 0.4646, 0.25, 0.4089], ["Sb", "4c", 0.2268, 0.25, 0.5775], ["Sb", "4c", 0.4857, 0.25, 0.7868]], "relaxed_in": "r²SCAN", "starting_structure": "a calculated one from the Alexandria database"}, "ground_state": {"method": "r²SCAN", "program": "our DFT code", "energy_above_hull_meV_per_atom": 76, "magnetic_order": "none"}, "run_times": {"this_property": ["VASP, r²SCAN ground state with its core levels, 2 runs: 14 s (1 atom, 23×23×23 k-mesh) and 40 min (28 atoms, 140 k-points) on 16 vCPUs (AMD EPYC).", "VASP, r²SCAN ΔSCF core-level binding energy from a ground state and a core-hole run, 5 runs: from 2.1 min (27 atoms, 4×4×4 k-mesh) to 82 min (112 atoms, 16 k-points) on 16 vCPUs, summing to 4.7 h.", "Together these used 86 vCPU-hours.", "Its runs, timed or not, include those on its reference."]}}